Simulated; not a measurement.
{"series": "Exchange of I in SbI3 with a co-reactant, in the gas", "what_changes": "the co-reactant", "about": "These values are gathered from the members' own records, and the series may have further members that aren't given here. A pair of members is compared in the methods that have both. The methods disagree on it if two put it in opposite orders, each by more than any stated margin, and it's otherwise too close to tell if one is within that margin. Signs are counted likewise. A percentage is null where the mean size is within the margin. Agreement between methods doesn't show that they're right.", "quantities": [{"quantity": "the reaction's enthalpy at 298 K, in kJ/mol", "methods_and_checks": ["Single points, in Gaussian bases, on PBE0-D3(BJ) structures, with shared vibrational and spin–orbit terms. CCSD(T) is in a triple-zeta basis, with MP2's correction to quadruple zeta. A member may never have been made. The check that follows covers only the members that are marked as within it. On 30 measured exchange enthalpies (nearly all the mean, per ligand, of replacing all of a centre's halides, methyls or hydrides with HF or water), ωB97M-V is off by a mean of 5 kJ/mol (11%), and passes the marks that were set beforehand."], "members": [{"member": "HF, which leaves F on the centre and gives H–I", "ωB97M-V": 34.0, "PBE0-D3(BJ)": 50.5, "r²SCAN-D4": 33.6, "ωB97M(2)": 39.6, "CCSD(T)": 46.5}, {"member": "NH3, which leaves NH2 on the centre and gives H–I", "ωB97M-V": 84.9, "PBE0-D3(BJ)": 96.2, "r²SCAN-D4": 90.7, "ωB97M(2)": 88.5, "CCSD(T)": 87.6}, {"member": "H2O, which leaves OH on the centre and gives H–I", "ωB97M-V": 60.7, "PBE0-D3(BJ)": 74.7, "r²SCAN-D4": 62.9, "ωB97M(2)": 64.2, "CCSD(T)": 67.4}], "agreement": {"margin": 4.0, "all methods": {"on_each_member's_sign": {"agree": 3, "disagree": 0}, "on_each_pair's_order": {"agree": 3, "disagree": 0}}, "PBE0-D3(BJ) against ωB97M-V": {"on_each_member's_sign": {"agree": 3, "disagree": 0}, "on_each_pair's_order": {"agree": 3, "disagree": 0}, "mean_difference": 13.9, "mean_absolute_difference_as_percent_of_the_mean_size": 23.3, "mean_absolute_difference_in_changes_between_members_as_percent_of_their_mean_size": 10.2}, "r²SCAN-D4 against ωB97M-V": {"on_each_member's_sign": {"agree": 3, "disagree": 0}, "on_each_pair's_order": {"agree": 3, "disagree": 0}, "mean_difference": 2.53, "mean_absolute_difference_as_percent_of_the_mean_size": 4.7, "mean_absolute_difference_in_changes_between_members_as_percent_of_their_mean_size": 12.2}, "ωB97M(2) against ωB97M-V": {"on_each_member's_sign": {"agree": 3, "disagree": 0}, "on_each_pair's_order": {"agree": 3, "disagree": 0}, "mean_difference": 4.23, "mean_absolute_difference_as_percent_of_the_mean_size": 7.1, "mean_absolute_difference_in_changes_between_members_as_percent_of_their_mean_size": 4.1}, "CCSD(T) against ωB97M-V": {"on_each_member's_sign": {"agree": 3, "disagree": 0}, "on_each_pair's_order": {"agree": 3, "disagree": 0}, "mean_difference": 7.3, "mean_absolute_difference_as_percent_of_the_mean_size": 12.2, "mean_absolute_difference_in_changes_between_members_as_percent_of_their_mean_size": 19.3}}}, {"quantity": "the saddle point's enthalpy over the separate reactants at 298 K, in kJ/mol", "methods_and_checks": ["Single points, in Gaussian bases, on PBE0-D3(BJ) structures, with shared vibrational and spin–orbit terms. CCSD(T) is in a triple-zeta basis, with MP2's correction to quadruple zeta. A member may never have been made. The check that follows covers only the members that are marked as within it. A check on 9 measured activation energies (of β-hydride elimination from alkyls of B, Al and Ga, and of the decay of SiH4, Si2H6 and GeH4) missed its marks, as only 5 gave a saddle in PBE0. With ωB97M-V added for such saddles, 9 of the same cases give one, and ωB97M-V is off by a mean of 10 kJ/mol (6.3%), and most on Si2H6, whose saddle lies under its products. Its changes between like molecules are 83% off, and too few are clear for a verdict. Any complex of the two reactants isn't calculated here. Where a Lewis acid meets a base such as NH3 or H2O, the barrier from their complex can be higher by 100 kJ/mol or more."], "members": [{"member": "HF, which leaves F on the centre and gives H–I", "ωB97M-V": 68.7, "PBE0-D3(BJ)": 65.7, "r²SCAN-D4": 49.1, "ωB97M(2)": 73.9, "CCSD(T)": 80.6}, {"member": "NH3, which leaves NH2 on the centre and gives H–I", "note": "PBE0-D3(BJ) gave no saddle here that could be followed down to both sides, so for this barrier the structures and vibrations of the saddle and the reactants are ωB97M-V's. In enthalpy the saddle lies below the separate products, so parting those takes more than this barrier.", "ωB97M-V": 71.1, "PBE0-D3(BJ)": 66.0, "r²SCAN-D4": 61.3, "ωB97M(2)": 72.0, "CCSD(T)": 69.8}, {"member": "H2O, which leaves OH on the centre and gives H–I", "ωB97M-V": 63.7, "PBE0-D3(BJ)": 62.0, "r²SCAN-D4": 50.8, "ωB97M(2)": 65.3, "CCSD(T)": 68.2}], "agreement": {"margin": 4.0, "all methods": {"on_each_member's_sign": {"agree": 3, "disagree": 0}, "on_each_pair's_order": {"agree": 0, "disagree": 1, "too_close_to_tell": 2}}, "PBE0-D3(BJ) against ωB97M-V": {"on_each_member's_sign": {"agree": 3, "disagree": 0}, "on_each_pair's_order": {"agree": 0, "disagree": 0, "too_close_to_tell": 3}, "mean_difference": -3.27, "mean_absolute_difference_as_percent_of_the_mean_size": 4.8, "mean_absolute_difference_in_changes_between_members_as_percent_of_their_mean_size": 45.9}, "r²SCAN-D4 against ωB97M-V": {"on_each_member's_sign": {"agree": 3, "disagree": 0}, "on_each_pair's_order": {"agree": 1, "disagree": 0, "too_close_to_tell": 2}, "mean_difference": -14.1, "mean_absolute_difference_as_percent_of_the_mean_size": 20.8, "mean_absolute_difference_in_changes_between_members_as_percent_of_their_mean_size": 132.4}, "ωB97M(2) against ωB97M-V": {"on_each_member's_sign": {"agree": 3, "disagree": 0}, "on_each_pair's_order": {"agree": 2, "disagree": 0, "too_close_to_tell": 1}, "mean_difference": 2.57, "mean_absolute_difference_as_percent_of_the_mean_size": 3.8, "mean_absolute_difference_in_changes_between_members_as_percent_of_their_mean_size": 58.1}, "CCSD(T) against ωB97M-V": {"on_each_member's_sign": {"agree": 3, "disagree": 0}, "on_each_pair's_order": {"agree": 1, "disagree": 0, "too_close_to_tell": 2}, "mean_difference": 5.03, "mean_absolute_difference_as_percent_of_the_mean_size": 8.7, "mean_absolute_difference_in_changes_between_members_as_percent_of_their_mean_size": 178.4}}}]}